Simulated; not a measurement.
{"formula": "AlBr3", "space_group": "P2_1/c", "property": "relaxed structure and ground state", "method": {"name": "r²SCAN", "program": "dft", "in_general": "The crystal is relaxed with density functional theory in a plane-wave PAW code, using r²SCAN, a meta-GGA functional, with spin. DFT starts from a learned potential's guess (PET-MAD or PET-OMat) where that lies near the starting structure, and from the starting structure too where the guess goes far. A few collinear magnetic orders are tried wherever a moment survives, and the relaxation keeps the starting symmetry unless such an order lowers it. All this is at 0 K, for perfectly ordered crystals, without zero-point energy, spin–orbit coupling, a Hubbard U or long-range dispersion forces."}, "structure": {"cell": {"a": 7.591, "b": 7.216, "c": 10.45, "beta": 97}, "sites": [["Al", "4e", 0.1972, 0.0913, 0.0507], ["Br", "4e", 0.0801, 0.5685, 0.3546], ["Br", "4e", 0.2497, 0.1108, 0.5088], ["Br", "4e", 0.4024, 0.5831, 0.6674]], "relaxed_in": "r²SCAN", "starting_structure": "a measured one from the Crystallography Open Database", "before_relaxation": {"space_group": "P2_1/c", "cell": {"a": 7.525, "b": 7.095, "c": 10.301, "beta": 96.45}, "sites": [["Al", "4e", 0.1975, 0.0918, 0.0508], ["Br", "4e", 0.0815, 0.5686, 0.3537], ["Br", "4e", 0.2499, 0.1075, 0.5096], ["Br", "4e", 0.4007, 0.5847, 0.6676]]}}, "values": {"volume_Å3_per_atom": 35.51, "density_g_per_cm3": 3.12, "formation_energy_eV_per_atom": -1.253, "cohesive_energy_eV_per_atom": 3.15, "band_gap_eV": 4.73, "least_direct_gap_eV": 4.73, "magnetic_order": "none"}, "measured": ["Measured at 293 K: a = 7.525 Å, b = 7.095 Å, c = 10.301 Å and β = 96.45° (Acta Chemica Scandinavica, 1997; COD 1557154). The relaxed volume is 4.0% larger. In the measured cell, the relaxed fractional coordinates put every atom within 0.03 Å of its measured place."], "notes_on_the_results": {"notes": ["Relaxed AlBr₃: space group P2_1/c, 16 atoms in the primitive cell, 35.51 Å³ per atom, 3.12 g/cm³", "Neighbours: Al has 4 Br (2 at 2.24, 1 at 2.42 and 1 at 2.44 Å) [AlBr₄ tetrahedron, angles 94 to 121°]. Br1 has 2 Al at 2.42 and 2.44 Å (86° apart). Br2 has 1 Al at 2.24 Å. Br3 has 1 Al at 2.24 Å. The shortest Al–Al distance is 3.32 Å.", "The strongest bonds, judged by their lengths, form separate Al₂Br₆ groups, and the shortest contact between those is Al–Br at 4.02 Å.", "Formation energy: −1.253 eV per atom, from fcc Al (space group Fm-3m) and solid Br₂ (space group Cmce).", "Magnetism: no moments survive from a start with parallel spins.", "Band gap (r²SCAN): 4.73 eV, direct, at Γ."]}, "run_times": {"this_calculation": ["r²SCAN single point (16 atoms, 18 k-points, spin-polarised): 16 s on 4 vCPUs (Intel Xeon).", "r²SCAN relaxation, 2 runs (16 atoms): 6 s (75 k-points, 2 steps) and 8 s (18 k-points, 7 steps) on 16 vCPUs (Intel Xeon).", "r²SCAN single point with band energies (16 atoms, 18 k-points, bands at 55 k-points): 7 s on 16 vCPUs (AMD EPYC).", "r²SCAN single point with band energies (16 atoms, 18 k-points, bands at 5 k-points): 11 s on 4 vCPUs (Intel Xeon).", "Together these used 7.4 vCPU-minutes."]}}